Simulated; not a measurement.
{"formula": "La2MoO6", "space_group": "P2_1/c", "property": "refractive index and optical absorption", "method": {"name": "r²SCAN by independent particles, moved to HSE06's gap, without excitons, local fields, phonons or spin–orbit coupling", "program": "dft", "known_error": "In our tests on 54 crystals with direct gaps over 1.2 eV, it missed the refractive index measured below the gap by 3% on average, while Abbe numbers were about a quarter too high, and absorption near the edge was often only half the measured."}, "notes": ["r²SCAN misplaces the f levels of La, so the transitions from or to them are unreliable.", "The onsets share the error of HSE06's gap. In our tests on 25 oxides of early transition metals to which it gave 2 to 4 eV, HSE06 missed the measured gap, mostly an edge of absorption, by 0.4 eV on average, and was usually too wide.", "Coordinates of k are in the reciprocal axes of the conventional cell.", "The remaining notes are on the crystal's structure and ground state.", "The gap in r²SCAN is typically 20 to 30% too narrow, by our tests."], "caution": "The crystal's structure or ground state is in some doubt; see the notes after the results.", "structure": {"cell": {"a": 5.565, "b": 6.258, "c": 9.153, "beta": 122.11}, "sites": [["La", "4e", 0.2842, 0.0862, 0.7507], ["Mo", "2a", 0, 0, 0], ["O", "4e", 0.094, 0.059, 0.2286], ["O", "4e", 0.2082, 0.7357, 0.0747], ["O", "4e", 0.3372, 0.1481, 0.0482]], "relaxed_in": "r²SCAN", "starting_structure": "a calculated one from the Materials Project"}, "values": {"refractive_index_at_long_wavelengths": 2.17, "electronic_permittivity": 4.72, "refractive_index_at_589_nm": 2.25, "refractive_index_at_589_nm_by_polarisation": {"at 15° from c": 2.22, "at 47° from a": 2.25, "along b": 2.29}, "birefringence_at_long_wavelengths": 0.064, "birefringence_at_589_nm": 0.074, "abbe_number": 19, "onset_of_direct_absorption_at_1_per_μm_eV": 4.05, "onset_above_band_gap_eV": 0.31, "onset_of_direct_absorption_at_10_per_μm_eV": 4.34, "direct_absorption_at_589_nm_per_μm": 0, "efficiency_of_an_ideal_solar_cell_0.5_μm_thick_by_direct_absorption_percent": 0.0}, "ground_state": {"method": "r²SCAN", "program": "dft", "energy_above_hull_meV_per_atom": 92, "magnetic_order": "none"}, "notes_on_the_results": {"notes": ["Every transition is moved up by 1.02 eV, which makes the least direct gap 3.89 eV, as in HSE06. The band gap in HSE06 is 3.74 eV, and without phonons nothing is absorbed between the two.", "The transition across r²SCAN's least direct gap, at a point near k = (0, 0.13, 0), is forbidden or nearly so: its Kane energy 2|p|²/m is under 0.01 eV. The first transition at that point whose mean Kane energy is 1 eV or more lies 1.03 eV higher.", "Some polarisation reaches 1 per μm at 4.01 eV, and at 4.13 eV all of them do, a spread of 0.12 eV. The first polarisation lies along b and the last at 18° from a, 90° apart.", "Up to 11 eV, the mean ε₂, smoothed, has peaks of 7.9 at 5.0 eV and 6.6 at 10.2 eV.", "The remaining notes are on the crystal's structure and ground state.", "The crystal lies 92 meV per atom above another structure of this formula, one from the Materials Project in space group I4_1/acd."]}, "run_times": {"this_property": ["HSE06 single point with band energies (18 atoms, 36 k-points, bands at 8 k-points): 32 s on 16 vCPUs (AMD EPYC).", "r²SCAN single point with independent-particle optics, 2 runs (18 atoms, 60 k-points): 27 s (1 k-point for the optics, 88 empty bands) and 9.9 min (115 empty bands) on 4 vCPUs (AMD EPYC).", "Together these used 50 vCPU-minutes."]}}